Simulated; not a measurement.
{"formula": "KLaO2", "space_group": "R-3m", "property": "large polarons", "method": {"name": "r²SCAN, by Fröhlich's model and Feynman's solution of it, from the band masses, the Born charges and the vibrations at Γ", "program": "dft", "known_error": "In our tests on six simple semiconductors and halides, the electrons' coupling lay within 20% of the value that follows from measurements in five (listed by Devreese, arXiv:cond-mat/0004497) and was half of it in CuCl (whose measured phonon we took from memory), and holes, edges of d or f bands and compounds of Pb, Bi or Po weren't tested."}, "notes": ["Masses are in electron masses, at the polar phonons' energy from each band edge, and α is the Fröhlich coupling. The model leaves out short-range forces, which can trap a carrier whatever its α.", "Here k is in the reciprocal vectors of the cell that is given.", "The remaining notes are on the crystal's structure and ground state.", "The gap in r²SCAN is typically 20 to 30% too narrow, by our tests."], "structure": {"cell": {"a": 3.717, "c": 18.651}, "sites": [["K", "3a", 0, 0, 0], ["La", "3b", 0, 0, 0.5], ["O", "6c", 0, 0, 0.2311]], "relaxed_in": "r²SCAN", "starting_structure": "a measured one from the Crystallography Open Database"}, "values": {"electron_frohlich_coupling": 3.32, "electron_polaron_binding_meV": 200, "electron_polaron_mass_m_e": 1.8, "hole_frohlich_coupling": null, "hole_polaron_binding_meV": null, "hole_polaron_mass_m_e": null, "mean_longitudinal_polar_phonon_meV": 57}, "ground_state": {"method": "r²SCAN", "program": "dft", "energy_above_hull_meV_per_atom": 0, "magnetic_order": "none"}, "notes_on_the_results": {"notes": ["ε∞ is 3.47 and ε₀ is 17.9, and 1/ε∞ − 1/ε₀, as a mean over directions, is 0.231. The longitudinal polar modes that screen most lie at about 58 meV.", "Electrons, at the zone-boundary point k = (0, 0.5, 1): the conductivity mass is 0.84, and α uses ⟨√m⟩² = 0.87. Summed over the polar modes, α is 3.32, and with a mean phonon of 58 meV the length √(ħ/2mω) is 8.7 Å. The polaron is bound by 200 meV, and its mass is 1.8.", "Holes, at the zone-boundary point k = (0, 0.5, 1): the conductivity mass is 1.9, and α uses ⟨√m⟩² = 2.2, over 2 bands. Summed over the polar modes, α is 5.36, and with a mean phonon of 57 meV the length √(ħ/2mω) is 5.5 Å. The polaron is bound by 331 meV, and its mass is 12. With the band's anisotropy, the coupling is taken to add to the polaron's mass as α = 5.84 would in a round band. The bands' mixing, which is left out, would make the polaron heavier. By direction and band, the masses run from about 0.91 to 5.0 or more, so one mass stands for them only roughly. The polaron's mass is unsure, since at so strong a coupling it rises steeply with any error in α, and the carrier may trap itself. None of these numbers for the holes counts as a value, since in r²SCAN another valley at a point near k = (0.31, 0.31, 0.03), or a flat stretch of the band, lies within 0.05 eV of their edge, and the model leaves that out."]}, "run_times": {"this_property": ["r²SCAN DFPT Γ-point phonons, permittivity and Born charges with their ground state (4 atoms, 108 k-points, further k-points of its own for the field's response): 13 s on 4 vCPUs (AMD EPYC).", "r²SCAN single point with band energies, 3 runs (4 atoms, 108 k-points): from 4 s (bands at 15 k-points) to 6 s (bands at 98 k-points) on 4 vCPUs (AMD EPYC), summing to 15 s.", "Together these used 1.9 vCPU-minutes."]}}